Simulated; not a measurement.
{"formula": "ZrSn2", "space_group": "Fddd", "property": "dilute substitutional solute", "of": {"solute": "Cu"}, "method": {"name": "r²SCAN supercell, relaxed in a fixed cell and corrected for its strain", "program": "dft", "known_error": "In pure non-magnetic metals, plain r²SCAN missed 22 measured heats of solution by 0.13 eV on average and up to 0.5, 32 changes of volume by 0.6 Å³ and up to 3.8, with transition metals' the worst, and 18 bindings with a vacancy by 0.07 eV and up to 0.2, and all three heats at saturation were 0.3 to 0.7 eV too high; no compound was checked."}, "notes": ["One atom of Cu took the place of one of Sn or Zr in a supercell of 48 atoms that repeats every 11.2 Å, and the atoms were relaxed in the fixed cell. Each of two unlike sites was calculated.", "The values leave out spin–orbit coupling."], "caution": "Some of these results are doubtful; see the notes after them.", "values": {"replaces": "Sn", "heat_of_solution_from_its_element_eV": 1.14, "chemical_potential_of_the_replaced_atom_for_that_heat_from_its_element_eV": -0.11, "heat_of_solution_at_saturation_eV": 1.24, "change_of_volume_Å3_per_solute_atom": -6.2}, "structure": {"origin_choice": 2, "cell": {"a": 5.692, "b": 9.658, "c": 9.952}, "sites": [["Zr", "8a", 0.125, 0.125, 0.125], ["Sn", "16f", 0.125, 0.456, 0.125]], "relaxed_in": "r²SCAN", "starting_structure": "a calculated one from the Materials Project"}, "ground_state": {"method": "r²SCAN", "program": "dft", "energy_above_hull_meV_per_atom": 0, "magnetic_order": "none"}, "notes_on_the_results": {"notes": ["Its heat of solution on Sn is 1.14 eV, counted from fcc Cu (space group Fm-3m). That is for the growth of the host that favours the solute most, with a chemical potential, counted from the element at 0 K, of −0.11 eV for Sn, in equilibrium with solid Zr₅Sn₄ from the Materials Project. The heat would be 1.87 eV on Zr, in the growth that favours each. So those differences needn't be site preferences. The Cu prefers the site of Sn to that of Zr by 0.95 eV where the host is grown poorest in Sn, and the site of Sn to that of Zr by 0.61 eV where it is poorest in Zr. At saturation the heat on Sn is 1.24 eV, with chemical potentials, counted from the elements at 0 K, of −0.10 eV for Cu and −0.11 eV for Sn, in equilibrium with solid ZrCuSn from the Materials Project. The higher the heat at saturation, the less dissolves.", "With the Cu on Sn, relaxing moves the nearest atoms: 5 Zr by 0.03 Å outwards; 5 Sn by 0.15 to 0.28 Å inwards. The Cu ends 0.09 Å off the site, and as nearest neighbours has 5 Sn at 2.78 to 3.02 Å and 5 Zr at 3.02 to 3.31 Å. By the cell's stress and the host's bulk modulus, each atom of Cu would shrink the crystal by 6.2 Å³, or 27% of a mean atom's volume. The Cu has next to no moment.", "On Zr the Cu would change the volume by +1.8 Å³, ends 0.97 Å off the site, and has 5 Sn at 2.67 to 2.96 Å and 1 Zr at 2.87 Å.", "No site between the atoms was calculated. Each cell was relaxed again after the Cu had been pushed 0.3 Å off its place, so that no symmetry could hold it. That lowered the cell's energy by 0.19 eV for the lone Cu on Zr, and the results above are for that form. A lower form may still have been missed. Zero-point motion and the entropy of vibrations are left out.", "The remaining notes are on the crystal's structure and ground state.", "Learned potentials relaxed some other structures of this formula and put them higher, and DFT didn't calculate them, so one may still be lower."]}, "run_times": {"this_property": ["Choice of a supercell: 3 s on 16 vCPUs (AMD EPYC).", "r²SCAN single point, 3 runs (6 atoms, 10×10×10 k-mesh): 19 s each on 4 vCPUs, summing to 57 s.", "r²SCAN single point, 6 runs (48 atoms): from 40 s (16 k-points, spin-polarised) to 3.0 min (5×5×5 k-mesh) on 16 vCPUs (AMD EPYC), summing to 9.7 min.", "r²SCAN relaxation in a fixed cell, 7 runs (48 atoms, 16 k-points): from 22 s (4 steps) to 2.1 min (9 steps) on 16 vCPUs (AMD EPYC), summing to 6.3 min.", "Together these used 4.4 vCPU-hours.", "Its runs, timed or not, include those on the perfect crystal, but not any shared ones behind its elements' energies and its competing phases."]}}